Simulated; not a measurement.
{"formula": "PdPtAu4", "space_group": "Amm2", "property": "Mössbauer parameters", "of": {"nucleus": "197Au"}, "method": {"name": "r²SCAN", "program": "dft", "known_error": "Those of linear gold(I) were 11 to 38% too small, and those of square-planar gold(III) up to 1.9 mm/s off, most of all where the measured one is near zero."}, "notes": ["Spin–orbit coupling is left out, which can move the gradients at and beside Pt and Au. In our tests it moved some heavy elements' by next to nothing, and Bi's in Bi₂Se₃ by over half.", "Where the asymmetry is near 1, the signs and Vzz's axis say little."], "caution": "Some of these results are doubtful; see the notes after them.", "structure": {"cell": {"a": 4.807, "b": 2.854, "c": 14.608}, "sites": [["Pd", "2a", 0, 0, 0], ["Pt", "2b", 0.5, 0, 0.2206], ["Au", "2a", 0, 0, 0.3346], ["Au", "2a", 0, 0, 0.6663], ["Au", "2b", 0.5, 0, 0.5548], ["Au", "2b", 0.5, 0, 0.8874]], "relaxed_in": "r²SCAN", "starting_structure": "a calculated one from the Alexandria database"}, "values": {"sites": {"Au1": {"isomer_shift_mm_per_s": null, "quadrupole_splitting_mm_per_s": -0.19, "Vzz_1e21_V_per_m2": -1.72, "asymmetry": 0.62, "Vzz_axis": "along c"}, "Au2": {"isomer_shift_mm_per_s": null, "quadrupole_splitting_mm_per_s": -0.24, "Vzz_1e21_V_per_m2": -2.18, "asymmetry": 0.52, "Vzz_axis": "along a"}, "Au3": {"isomer_shift_mm_per_s": null, "quadrupole_splitting_mm_per_s": -0.42, "Vzz_1e21_V_per_m2": -3.53, "asymmetry": 0.89, "Vzz_axis": "along c"}, "Au4": {"isomer_shift_mm_per_s": null, "quadrupole_splitting_mm_per_s": -0.46, "Vzz_1e21_V_per_m2": -3.88, "asymmetry": 0.88, "Vzz_axis": "along c"}}}, "ground_state": {"method": "r²SCAN", "program": "dft", "energy_above_hull_meV_per_atom": 52, "magnetic_order": "none"}, "notes_on_the_results": {"notes": ["The parameters are for atoms at rest. Velocities are for the γ ray of 77.3 keV. The splitting has the sign of eQVzz, for the ground level's tabulated quadrupole moment Q of +547 mb (Stone, IAEA, INDC(NDS)-0833, 2021). A site's number counts its element's sites in the structure's order.", "At Au1 the isomer shift comes out as −0.65 mm/s.", "At Au1, a coarser mesh of k-points changes the quadrupole splitting by 0.02 mm/s.", "At Au2 the isomer shift comes out as −0.57 mm/s.", "At Au2, a coarser mesh of k-points changes the quadrupole splitting by 0.02 mm/s.", "At Au3 the isomer shift comes out as −0.28 mm/s.", "At Au3, a coarser mesh of k-points changes the quadrupole splitting by 0.02 mm/s.", "At Au4 the isomer shift comes out as −0.54 mm/s.", "At Au4, a coarser mesh of k-points changes the quadrupole splitting by 0.02 mm/s.", "By Löwdin's projections in the DFT code, Au2's d orbitals hold 9.74 electrons, and dxy + dx²−y² − (dxz + dyz)/2 − dz² is 0.00, with z along the axis of Vzz; Au3's d orbitals hold 9.73 electrons, and dxy + dx²−y² − (dxz + dyz)/2 − dz² is +0.02, with z along the axis of Vzz; Au4's d orbitals hold 9.74 electrons, and dxy + dx²−y² − (dxz + dyz)/2 − dz² is +0.03, with z along the axis of Vzz. These counts move charge from anions to cations, so they compare only between sites with like neighbours, and to about 0.03 electron. A positive imbalance makes Vzz more positive, but uneven p orbitals, which aren't counted, often outweigh it.", "The isomer shift is against a source in Pt, from the density at the nucleus by a straight line that is fitted to the measured shifts of 12 sites. It misses those by nearly a fifth of their range, so the shift isn't given as a value."]}, "run_times": {"this_property": ["r²SCAN single point with electric field gradients (6 atoms, 3,840 k-points): 3.6 min on 4 vCPUs (Intel Xeon).", "r²SCAN single point with electric field gradients on a coarser k-mesh as a check (6 atoms, 2,112 k-points): 2.4 min on 4 vCPUs (Intel Xeon).", "r²SCAN single point (6 atoms, 972 k-points): 39 s on 4 vCPUs (AMD EPYC).", "Together these used 27 vCPU-minutes."]}}